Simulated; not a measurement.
{"formula": "Sc5In2Te2", "space_group": "Cmce", "property": "surface energy and work function", "of": {"face": "(1 0 0)", "termination": "Te, with 2 Sc at 1.02 Å beneath it as cut"}, "method": {"name": "r²SCAN on a slab", "program": "dft", "known_error": "In our r²SCAN tests on four faces of Fe and Ni, work functions were 0.25 to 1.0 eV too low, and Fe's mean surface energy matched measurement; other magnets' are untested."}, "notes": ["The slab was started in the crystal's magnetic order, and no other was tried at the face.", "The surface stress is rough: in our test on one face of a metal, it went from 0.8 to 1.9 N/m with the mesh and the thickness.", "The moments are sizes, for each element's outermost atoms, however deep those lie. Each is within a sphere whose radius is about 0.4 of its atom's shortest bond, so a change in that bond at the face changes the value by that alone.", "The cut breaks 13.5 Sc–Te (2.99 Å) and 6.8 Sc–Sc (3.62 Å) bonds per nm², for the two new faces together.", "The slab is bare and stoichiometric. A learned potential (PET-OMat) chose its cut and starting positions, from which r²SCAN relaxed it. A reconstruction may have been missed, and no other thickness was tried.", "The values leave out spin–orbit coupling.", "The remaining notes are on the crystal's structure and ground state.", "r²SCAN can give a metal moments that are too large, or that the real one lacks, and can choose the wrong order."], "structure": {"cell": {"a": 14.63, "b": 7.7, "c": 7.691}, "sites": [["Sc", "4a", 0, 0, 0], ["Sc", "16g", 0.134, 0.1658, 0.3327], ["In", "8f", 0, 0.1329, 0.6313], ["Te", "8d", 0.2039, 0, 0]], "relaxed_in": "r²SCAN", "starting_structure": "a guess, made by putting other elements into another crystal's structure, and relaxing or resizing it with learned potentials", "slab": {"atoms": 36, "thickness_A": 14.6, "surface_cell": {"a": 7.7, "b": 7.69, "gamma": 90.0}}}, "values": {"surface_energy_J_per_m2": 0.52, "work_function_eV": 3.66, "tensile_surface_stress_averaged_over_directions_N_per_m": 1.3, "outer_atoms_move_out_from_slab_middle_A": {"Te": 0.05}, "moment_within_spheres_of_topmost_atoms_μB": {"Sc": 0.34}, "their_moment_within_spheres_in_the_crystal_μB": {"Sc": 0.36}}, "ground_state": {"method": "r²SCAN", "program": "dft", "energy_above_hull_meV_per_atom": 8, "magnetic_order": "ferromagnetic"}, "run_times": {"this_property": ["The learned potential PET-OMat, first guess at the structure, which DFT may not use (18 atoms): 11 s on 4 vCPUs (AMD EPYC).", "The learned potential PET-OMat, screening and relaxations of candidate slabs, 3 runs (at most 96 atoms): from 72 s (1 face) to 3.6 min (14 faces) on 16 vCPUs, summing to 6.0 min.", "r²SCAN relaxation in a fixed cell, 5 runs (spin-polarised, cell with vacuum): from 72 s (36 atoms, 25 k-points, 4 steps) to 16 min (72 atoms, 15 k-points, 9 steps) on 16 vCPUs (AMD EPYC), summing to 27 min.", "r²SCAN single point, 8 runs (spin-polarised): from 81 s (18 atoms, 576 k-points) to 9.7 min (72 atoms, 28 k-points, cell with vacuum) on 16 vCPUs (AMD EPYC), summing to 26 min.", "Together these used 16 vCPU-hours.", "These runs were for 4 cuts of its faces together."]}}